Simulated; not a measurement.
{"material": "amorphous Si₆₃P₂₅Y₁₂ oxide", "nominal_atomic_percent": {"O": 67.37, "P": 8.16, "Si": 20.55, "Y": 3.92}, "how_its_cells_were_made": "The learned potential PET-MAD-S 1.6 cooled 6 melts of about 99 atoms (starting temperature 3800 to 4400 K) at 84 to 97 K/ps, with its pressure corrected to DFT's, to 45% of their starting temperature, and then to 300 K in a few ps. VASP, in r²SCAN+rVV10 without spin, then relaxed each glass's atoms and volume at 0 K. Springs kept the hot anions from pairing. So fast a quench leaves more disorder than a real glass has, and the composition may really crystallise or unmix.", "cell": "Number 1 of 6. One cell's values scatter about the glass's.", "atoms_in_the_cell": {"O": 68, "P": 8, "Si": 21, "Y": 4}, "structure": {"method": "A learned potential's quench, last relaxed in r²SCAN+rVV10 by our DFT code.", "cubic_cell_side_angstrom": 11.262, "positions_angstrom": {"O": [[5.23, 11.23, 3.47], [3.98, 11.12, 6.55], [0.16, 1.3, 4.39], [2.65, 0.26, 4.39], [9.76, 8.17, 5.86], [5.83, 7.07, 11.18], [10.94, 2.48, 6.63], [7.95, 7.63, 1.43], [6.8, 6.74, 3.68], [5.54, 6.27, 6.04], [8.97, 0.87, 3.85], [6.51, 0.48, 10.41], [6.13, 9.02, 2.51], [5.56, 6.27, 8.72], [8.52, 7.19, 10.29], [5.02, 10.0, 9.01], [8.84, 1.73, 8.0], [6.04, 1.38, 7.72], [8.65, 4.76, 9.34], [5.6, 9.14, 4.93], [1.53, 7.67, 7.45], [8.16, 6.03, 5.81], [4.51, 10.42, 0.23], [3.91, 5.17, 10.42], [1.69, 5.95, 5.41], [1.96, 9.79, 0.84], [2.33, 0.26, 10.23], [4.75, 3.44, 6.5], [8.88, 0.53, 0.47], [6.93, 9.3, 10.83], [3.03, 0.58, 1.78], [1.43, 3.55, 4.77], [10.1, 2.66, 1.64], [0.33, 9.88, 10.21], [6.42, 4.67, 10.77], [0.06, 0.74, 8.65], [6.73, 1.53, 1.59], [4.02, 3.08, 8.89], [4.8, 2.43, 4.17], [0.93, 5.0, 7.68], [6.16, 4.41, 4.59], [1.92, 5.34, 3.01], [10.83, 7.78, 3.43], [7.45, 2.36, 5.75], [10.81, 3.22, 9.09], [7.72, 11.06, 6.56], [9.6, 6.74, 7.95], [4.37, 8.19, 7.26], [3.38, 5.76, 7.41], [0.14, 1.12, 11.26], [10.79, 0.19, 2.29], [3.55, 2.79, 0.09], [9.67, 5.09, 1.12], [8.19, 3.8, 2.77], [2.35, 8.4, 10.09], [0.47, 7.82, 0.46], [7.91, 2.59, 10.6], [10.56, 10.24, 4.45], [10.57, 4.5, 3.29], [1.86, 4.01, 9.91], [8.44, 8.88, 3.71], [7.42, 8.15, 7.23], [10.96, 5.72, 9.91], [2.11, 1.61, 6.27], [3.74, 9.51, 3.13], [1.62, 10.42, 6.46], [6.56, 3.71, 8.44], [3.67, 4.65, 4.63]], "P": [[4.85, 3.66, 4.99], [10.35, 0.33, 3.78], [3.37, 3.69, 10.22], [2.63, 0.14, 5.97], [5.24, 9.63, 3.59], [2.12, 4.88, 4.4], [9.57, 4.05, 2.23], [1.28, 8.85, 11.03]], "Si": [[9.43, 6.16, 9.43], [10.21, 1.16, 1.08], [8.69, 7.33, 6.75], [6.75, 5.92, 5.07], [3.02, 10.98, 0.38], [7.32, 7.78, 11.2], [3.58, 11.2, 3.13], [9.94, 8.69, 4.36], [10.41, 2.01, 8.1], [5.34, 2.82, 7.93], [5.41, 5.82, 10.26], [0.79, 2.26, 5.53], [5.73, 10.33, 10.4], [7.43, 3.87, 9.8], [1.85, 6.19, 7.07], [0.5, 4.52, 9.16], [7.4, 8.0, 2.88], [7.43, 1.29, 0.2], [0.67, 0.23, 10.05], [7.59, 1.33, 6.95], [4.74, 6.65, 7.38]], "Y": [[2.77, 9.29, 8.1], [6.09, 9.81, 7.06], [0.06, 6.29, 2.07], [7.11, 2.12, 3.61]]}}, "density": {"method": "The volume that VASP's r²SCAN+rVV10 gave after the learned potential's quench.", "known_error": "It was 4% from the measured density (root mean square) in 45 oxide glasses and dense films.", "g_per_cm3": 2.65}, "thermal_conductivity": {"method": "Calculated by the harmonic theory of Allen and Feldman, in r²SCAN+rVV10 without spin, by our plane-wave PAW DFT code. That relaxed the cell's atoms again at its volume, to 0.003 eV/Å, and found its force constants by perturbation theory, at 500 eV and Γ. They were interpolated to 4×4×4 wavevectors, with the long-ranged forces of the Born charges. A mode's diffusivity sums its couplings to the others by the heat flux, and we gave that sum's delta function a Gaussian's standard deviation of 1.5 meV, which is four spacings of the lower half of the modes. The modes have Bose–Einstein statistics, and the structure is frozen at every temperature. Anharmonicity, the long free paths of sound waves, any electrons' heat and a film's interfaces are left out.", "known_error": "It usually reads low, and it failed its check on films. For about 55 bulk oxide glasses at room temperature, it gave a median 0.8 of the measured value, and 0.65 to 1.1 for eight in ten. About a quarter of those were measured as diffusivities, which we multiplied by our own heat capacities. For 19 oxide and nitride films the median was 0.8 too, but that range was 0.5 to 1.6, and it predicted the changes between one laboratory's films no better than assuming none. In–Zn and In–Ga–Zn oxides read 0.45 to 0.75, and no oxide of Hf or Zr could be checked. Other temperatures are nearly unchecked, and the cold values can be much lower still, as Si₃N₄'s was at 100 K.", "at_300_k_w_per_m_k": 0.746, "along_x_y_and_z_at_300_k_w_per_m_k": [0.757, 0.745, 0.737], "by_temperature_w_per_m_k": {"100 K": 0.4, "150 K": 0.535, "200 K": 0.628, "250 K": 0.695, "300 K": 0.746, "400 K": 0.819, "500 K": 0.866, "600 K": 0.897}}, "dielectric_response": {"method": "Perturbation theory in r²SCAN+rVV10 by our DFT code, on a shifted 2×2×2 mesh, with the ions' part from the harmonic modes at Γ. One soft mode can dominate that part in a cell.", "known_error": "These weren't themselves checked against measurements. In 356 oxide cells both constants were a median 2% above those of a method in VASP, whose static constant erred by about 25% against measured oxides. That one was 1.6 to 1.8 times too high for five of nine films with much La or Zr, and only 0.4 to 0.6 of the four highest measured constants, those of Nb₂O₅, SrTa₂O₆, LaLuO₃ and a bismuth borate.", "electronic_dielectric_constant": 2.37, "static_dielectric_constant": 5.01, "mean_born_charges_e": {"O": -1.64, "P": 3.51, "Si": 3.29, "Y": 3.58}}, "run_times": ["r²SCAN+rVV10 relaxation, perturbation theory with a field and Allen–Feldman sums in our DFT code (101 atoms): 407 s on 16 vCPUs (AMD EPYC)."]}